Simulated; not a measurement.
{"defect": "a dangling bond on Ge, backed by two Si and one Ge", "passivant": "Cl", "place": "0.9 Å into the Si₀.₂₅Ge₀.₇₅ from interface 1, relaxed Si₀.₂₅Ge₀.₇₅(001) under SiO₂", "stack": "SiO₂ on relaxed Si₀.₂₅Ge₀.₇₅(001)", "series": ["one dangling bond's passivants (at H106, a dangling bond on Ge, backed by two Si and one Ge) in a stack of SiO₂ on relaxed Si₀.₂₅Ge₀.₇₅(001), by the passivant", "Cl on the dangling bonds in a stack of SiO₂ on relaxed Si₀.₂₅Ge₀.₇₅(001)", "Cl, at the dangling bond that H106 leaves in a stack of SiO₂ on relaxed Si₀.₇₅Ge₀.₂₅(001), and in stacks of the same bonding, by the channel's share of Ge"], "model": "The clean cell has 212 atoms and is 11.2 × 11.2 Å in the plane. It repeats 18 Å of Si₀.₂₅Ge₀.₇₅ and 12 Å of amorphous SiO₂, with no vacuum. In the plane the Si₀.₂₅Ge₀.₇₅ has r²SCAN's lattice constant (a = 5.611 Å). The alloy is ordered, but its atoms that bond to the film's anions are all Si, and those that bear H are Ge. Its band edges are those of a 16-atom cell of another order, which in r²SCAN lay within 0.06 eV (about 10% of the gap) of the mean of six random 64-atom ones. The film is one small, fully bonded network of about 2.2 g/cm³, which stands in for the glass. The channel's atoms with one, two and three bonds to O number 5, 2 and 1 at interface 1, and 4, 3 and 2 at interface 2. The cell has the bonds of a model of SiO₂ on relaxed Si₀.₅Ge₀.₅(001). That is one of 48 networks that were annealed by switching bonds under a model of springs, with four H atoms on chosen sorts of site. The learned potential PET-MAD relaxed the lowest, and r²SCAN chose among eight for a low energy, a clean gap, a small field in the channel and a usual density. The cell was aged until 47 anneals and pushes with PET-MAD proposed nothing that r²SCAN put 0.01 eV lower. r²SCAN then relaxed its atoms and its period. A real interface has many local structures, and this is only one. The alloy's order has two planes of pure Ge and two of half Ge in turn, which a trend with depth will follow.", "method": "Plane-wave PAW DFT in our DFT code, with waves that fade out about a cutoff of 510 eV and end at 561, the one k-point (¼, ¼, ¼) and 0.01 eV of Gaussian smearing. The meta-GGA r²SCAN and the screened hybrid HSE06 each relaxed all the atoms, at a fixed lattice. The learned potential PET-MAD, which knows no charge, relaxed 10 starts of the bare defect and 40 with the passivant, and proposed their forms. Rough neutral single points, and then the relaxed states' orbitals, suggested which charges could be stable with the Fermi level between about -1.6 and 2.5 eV on HSE06's scale below. No charge past ±4 was tried, nor past ±2 in a cell that differs from the clean one only by an O atom or an added H. r²SCAN relaxed the likeliest forms, and any that were built by rule, with the charge +1, 0 or −1 when bare and 0 with the passivant. In each charge that the passivated one held, it also relaxed any new form among the lowest two that another learned potential found from those forms and 32 or more distortions. For the passivated defect that search had two rounds, whose starts and forms are counted together, repeats included. The second had more and other distortions, and handed up to twice as many forms to r²SCAN. HSE06 relaxed the lowest of them, and further starts. Each charge's lowest state was then solved again with a free spin and a search for lower electronic states. A charge counts only if it stays at the defect, and its periodic images are removed by this study's own solution of Komsa and Pasquarello's model for layered dielectrics. The single points are only of the charges that HSE06 holds. So small a cell can't show a shallow level. A layer's band edges are calculated apart, in the same functional on a k-mesh, and lined up by the potential at its inner atoms. They are the bulk material's, and lack a thin layer's confinement, though a monolayer's are those of the lone sheet. A crystal's have r²SCAN's shift from spin–orbit coupling, which nothing else has, and a glass's lie in the tails of its bands. No energy has vibrations or temperature.", "known_errors": "Against 10 measured activation energies of H₂'s reaction with dangling bonds and of the H's loss, with zero-point terms, HSE06 was 0.35 eV off on average (16% of their size). That missed our marks, but beat predicting no change between like cases. The others' mean misses were: HISS 0.36 eV (17%), r²SCAN 0.39 eV (18%). At the Si and Ge of a channel, its barriers counted from H₂ in the gas were on average 0.33 eV too low (21%), and its energies to free an H atom 0.48 eV too high (18%). Some of the measured barriers count from H₂ dissolved in the oxide, which could move that first error by 0.1 eV (6%) either way. Those are all in Si, SiGe, SiC or SiO₂, and no other material's, passivant's or step's energy was checked. r²SCAN's anharmonic X–H stretches were on average 2.6% from 12 measured ones, some of them on free surfaces. That failed our check, as it did no better between like cases than predicting no change. Against 10 measured levels of dangling bonds at Si and SiC under SiO₂, HSE06 was 0.58 eV off on average (28% of the gap). That failed our check, as it did no better between like cases than predicting no change. On Si its +1/0 levels were on average 0.31 eV too low (28%), and its 0/−1 levels 0.13 eV too high (12%). On SiC those of a C adatom over a second-layer C, which may not be the measured centre, were 2.01 eV too high (62%). Against 46 measured levels of main-group defects in bulk crystals, placed in the middle of such stacks' channels, HSE06 gave a value for 43, and was 0.13 eV off on average (7% of the gap). That missed our marks, but beat predicting no change between like cases. Against 24 measured levels of transition metals placed likewise, HSE06 was 0.18 eV off on average (13% of the gap). That passed our check. Against 9 measured levels in insulators, which are less surely assigned, HSE06 gave a value for 7, and was 0.54 eV off on average (8% of the insulator's calculated gap), mostly too low. That missed our marks, but beat predicting no change between like cases. Against 36 measured valence offsets at insulators, HSE06 was 0.73 eV off on average (36% of their size), mostly too low. That missed our marks, but beat predicting no change between like cases. HSE06's isotropic hyperfine couplings were a median of 22% from 9 measured ones. That missed our marks, but beat predicting no change between like cases. This stack's HSE06 barrier for electrons from Si₀.₂₅Ge₀.₇₅ into amorphous SiO₂, as a mean over its interfaces, is 0.81 eV (26%) under one laboratory's measurement. A 4×4 k-mesh moved r²SCAN's formation energies of seven defects by up to 0.03 eV (about 1%) in a stack on Si that is 12 Å wide, and a Si vacancy's by 0.18 eV (about 5%) in one of 11 Å. The search for forms had one round unless the method says two, and it can miss a lower one, above all in a glass. After one round, a harder search put some charge over 0.1 eV lower in r²SCAN in 18 of 70 random defects, by 0.55 eV on average (19% of those formation energies) and up to 1.3. After two, a third round did so in 8 of 50 others, by 0.47 eV on average (23% of those formation energies) and up to 1.0. A state with fewer than two unpaired electrons had our DFT code's light search for lower electronic states, and its standard one lowered none of 180 such states. In 139 defects, VASP's r²SCAN levels on the same structures differed by 0.02 eV on average (0.8% of the first layer's HSE06 gap). In 73 cases drawn at random, a wider search from another seed found a passivated form over 0.1 eV lower in r²SCAN for 21, by up to 3.44 eV (74% of its binding energy). In 69 cases, VASP's r²SCAN binding energy on the same structures differed by 0.03 eV on average (0.5%).", "notes": ["The stack was built round an H atom at this site, so a larger passivant may have less room than one that was there as the insulator grew.", "In each charge the search preferred forms in which the passivant stays as a cap on that atom. One with other bonds can be lower.", "Bare: At a level outside the gap of Si₀.₂₅Ge₀.₇₅, one of the two charges would in time give its carrier to those bands. It stays at the defect here, since this thin cell's gap is wider or its own atoms hold it.", "With the passivant: No other charge was run, as no form had an orbital at the defect that could take one in that range. This cell can't show a shallow level."], "conventions": "Edges, levels and orbitals count from each functional's own valence edge of Si₀.₂₅Ge₀.₇₅, where that layer comes nearest to the bare defect. A built-in field makes that edge vary with depth, which moves any energy that changes the charge. A binding energy is what it takes to remove the passivant, and a reaction energy is negative where passivation gives energy off. An energy at an edge or at mid-gap has the Fermi level there in Si₀.₂₅Ge₀.₇₅, and each defect in its lowest held charge. Atoms keep their numbers in the clean stack, added ones follow those, and z runs across the layers. Each near atom is at its periodic image nearest the defect, so a bond may cross the cell's edge. An IAO charge is an atom's charge in our DFT code's intrinsic atomic orbitals.", "band_edges_eV": {"HSE06": {"Si₀.₂₅Ge₀.₇₅": {"valence": 0.0, "conduction": 0.83}, "amorphous SiO₂": {"valence": -4.35, "conduction": 3.12}}, "HISS": {"Si₀.₂₅Ge₀.₇₅": {"valence": 0.0, "conduction": 1.11}, "amorphous SiO₂": {"valence": -4.92, "conduction": 3.62}}, "TASK": {"Si₀.₂₅Ge₀.₇₅": {"valence": 0.0, "conduction": 0.82}, "amorphous SiO₂": {"valence": -4.1, "conduction": 4.4}}, "r²SCAN": {"Si₀.₂₅Ge₀.₇₅": {"valence": 0.0, "conduction": 0.48}, "amorphous SiO₂": {"valence": -3.72, "conduction": 2.64}}, "G₀W₀ from HSE06, in the bulk crystal, on HSE06's scale, with no like correction to the defect's levels": {"known_error": "G₀W₀'s edges aren't shown to be better than the hybrids'. It has no vertex terms or vibrations, its gap of Si is 1.41 eV, or 26% over the 1.12 measured at room temperature, and a start from r²SCAN made seven crystals' gaps 6 to 15% narrower.", "Si₀.₂₅Ge₀.₇₅": {"valence": -0.53, "conduction": 0.48}}}, "binding_energy_eV": {"against a free Cl atom": {"with both in charge 0": {"HSE06": 3.41, "HISS": 3.47, "r²SCAN": 3.57}, "at the valence edge": {"HSE06": 3.41, "HISS": 3.47, "r²SCAN": 3.57}, "at mid-gap": {"HSE06": 3.21, "HISS": 3.41, "r²SCAN": 3.35}, "at the conduction edge": {"HSE06": 2.8, "HISS": 2.85, "r²SCAN": 3.11}}}, "reaction_energy_at_mid-gap_eV": {"exchanging atoms with Cl₂ molecules": {"HSE06": -1.91, "HISS": -2.2, "r²SCAN": -2.05}, "from HCl, giving off 1/2 H₂": {"HSE06": -0.93, "HISS": -1.18, "r²SCAN": -1.08}}, "effect on the gap of Si₀.₂₅Ge₀.₇₅": {"bare, it has a deep level in the gap; with the passivant, it is neutral across the gap": ["HSE06", "HISS", "r²SCAN"]}, "lowest_held_charges_as_the_Fermi_level_rises_through_that_gap": {"bare": {"HSE06": ["0", "−1"], "HISS": ["0", "−1"], "TASK": ["0", "−1"], "r²SCAN": ["0", "−1"]}, "passivated": {"HSE06": ["0"], "HISS": ["0"], "r²SCAN": ["0"]}}, "charge_transition_levels_eV": {"bare": {"+1/0": {"HSE06": -0.44, "HISS": -0.37, "TASK": -0.68}, "0/−1": {"HSE06": 0.22, "HISS": 0.5, "TASK": 0.06, "r²SCAN": 0.01}}, "passivated": "No deep level was found."}, "agreement_of_the_functionals": {"spread_of_the_binding_energy_at_mid-gap": "0.20 eV, or 6% of HSE06's binding energy", "all_give_the_reaction_with_the_elements_one_sign": true, "all_give_one_effect_on_the_gap": true}, "bare_at_mid-gap_in_HSE06": [{"charge": "−1", "net_spin_moment_mu_B": 0, "atoms": [{"atom": "Ge102", "bonds_angstrom": {"Si105": 2.449, "Si94": 2.455, "Ge91": 2.536}, "bond_angles_degrees": [95.0, 96.8, 103.3], "iao_charge": -0.31, "iao_charge_in_the_clean_stack": -0.05}], "largest_move_of_a_host_atom_angstrom": {"within 5 Å": 0.46, "beyond": 0.05}, "localised_orbitals": [{"eV": -0.25, "spin": "both", "filling": 1.0, "share_on_the_near_atoms": 0.53, "largest_shares": {"Ge102": 0.3, "Si94": 0.07}}], "included_correction_for_periodic_images_eV": 0.04}], "passivated_in_HSE06": [{"charge": "0", "net_spin_moment_mu_B": 0, "atoms": [{"atom": "Cl213", "bonds_angstrom": {"Ge102": 2.18}, "iao_charge": -0.28}, {"atom": "Ge102", "bonds_angstrom": {"Cl213": 2.18, "Si105": 2.401, "Si94": 2.413, "Ge91": 2.492}, "bond_angles_degrees": [99.2, 106.4, 108.2, 108.4, 111.0, 122.3], "iao_charge": 0.14, "iao_charge_in_the_clean_stack": -0.05}], "new_bonds_angstrom": {"Ge102–Cl213": 2.18}, "largest_move_of_a_host_atom_angstrom": {"within 5 Å": 0.21, "beyond": 0.06}, "included_correction_for_periodic_images_eV": 0.0, "near_atoms_angstrom": {"Cl213": [0.64, -0.79, 0.4], "Ge102": [-0.64, 0.79, -0.4], "Si94": [-2.02, -0.53, -1.87], "Si105": [-1.55, 2.03, 1.45], "Ge91": [0.85, 2.31, -1.69], "O158": [1.73, 1.69, 1.87], "O212": [-2.03, -2.65, 0.49], "O209": [-0.44, 3.09, 1.98], "O150": [-2.24, 1.33, 2.74], "O155": [3.19, -0.49, 2.11], "Si133": [3.22, 1.09, 1.97], "O143": [-2.68, 2.81, 0.62], "O178": [-0.45, -2.93, 2.67], "Ge89": [0.93, -3.41, -1.86], "Si97": [2.89, -2.67, -0.67], "O195": [2.76, -2.74, 0.99], "Si90": [3.72, -0.67, -1.76], "Si141": [-1.41, -3.67, 1.58], "Si117": [3.81, -1.95, 1.94]}}], "run_times": ["r²SCAN relaxation in our DFT code, 4 runs (211 to 212 atoms): 55 to 220 s each on 16 vCPUs (AMD EPYC).", "search of the defect's forms with the learned potential PET-MAD, 3 runs (211 to 212 atoms): 131 to 222 s each on 16 vCPUs (AMD EPYC).", "r²SCAN single point with a search for lower states in our DFT code, 4 runs (211 to 212 atoms): 135 to 309 s each on 16 vCPUs (AMD EPYC).", "r²SCAN rough single points on the proposed forms in our DFT code, 2 runs (211 to 212 atoms): 83 to 135 s each on 16 vCPUs (AMD EPYC, Intel Xeon).", "HSE06 relaxation in our DFT code, 3 runs (211 to 212 atoms): 237 to 412 s each on 16 vCPUs (AMD EPYC).", "HSE06 single point with a search for lower states in our DFT code, 2 runs (211 to 212 atoms): 38 to 40 s each on one H200.", "HSE06 relaxation in our DFT code (211 atoms): 30 s on one H200.", "HSE06 single point with a search for lower states in our DFT code, 3 runs (211 to 212 atoms): 39 to 42 s each on one H100.", "HISS single point with a search for lower states in our DFT code, 4 runs (211 to 212 atoms): 53 to 76 s each on one H100.", "HISS single point with a search for lower states in our DFT code (211 atoms): 64 s on one H200.", "TASK single point with a search for lower states in our DFT code, 4 runs (211 to 212 atoms): 130 to 435 s each on 16 vCPUs (AMD EPYC).", "r²SCAN relaxation in our DFT code, 2 runs (212 atoms): 12 s each on one H100.", "relaxations with a learned potential, and not DFT, 2 runs (212 atoms): 5 to 8 s each on one shared H100.", "r²SCAN single point with a search for lower states in our DFT code (212 atoms): 12 s on one H100.", "HSE06 relaxation in our DFT code (212 atoms): 16 s on one H100."]}